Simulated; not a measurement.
{"formula": "PdSe2S4Cl2", "space_group": "P-1", "property": "orbital make-up of the electronic states", "method": {"name": "r²SCAN+rVV10, with Löwdin's projections of the states", "program": "our DFT code", "known_error": "In our tests on 61 crystals, our DFT code and VASP agreed within 0.05 eV on a centre and 1 point on a share nine times in ten, but another choice of orbitals often changes a share by 10 to 60% of itself, and typically moves a centre by 0.1 eV, or by 0.3 for an early metal's d and 0.7 for a metal's p."}, "notes": ["Our DFT code projects the states on free atoms' orbitals, made orthogonal by Löwdin's method, and our own script averages over energy, so counts and shares are approximate.", "A shell's centre is the mean energy of the middle 80% of its filled states, over all its element's atoms, and its marks are the means around their 10% and 90% points. Its count includes its share of the bonds, so a formally empty shell has one too.", "Energies are from the valence-band top, and states are counted down to −12 eV, or −17 for Se 4p, S 3p and Cl 3p. A shell may have gaps between its marks, so its centre is a mean and needn't be a level. Weight in a distant band can pull a mark far out, and the centre too.", "The shares of the highest filled and the lowest empty state are means over any states that are degenerate with them. Those within 0.3 eV can differ, since a flatter band nearby can outweigh that state.", "The rest of the states lies in shells that aren't named, such as most elements' outer s, or in no orbital, as between the atoms. Most metals' empty p shells aren't projected on, so their neighbours' counts and shares take in part of that weight.", "These states are calculated without spin–orbit coupling, which would split Se 4p.", "The remaining notes are on the crystal's structure and ground state.", "In our tests on compounds of Rh, Ir, Pd, Pt or Au with oxygen or a halogen, the gap in r²SCAN+rVV10 was typically 30 to 50% narrower than HSE06's, which may itself be too wide."], "structure": {"cell": {"a": 4.241, "b": 7.354, "c": 7.754, "alpha": 65.55, "beta": 81.02, "gamma": 86.11}, "sites": [["Pd", "1a", 0, 0, 0], ["Se", "2i", 0.2001, 0.7398, 0.2716], ["S", "2i", 0.0275, 0.5223, 0.7461], ["S", "2i", 0.1296, 0.2435, 0.4759], ["Cl", "2i", 0.3689, 0.8722, 0.8258]], "relaxed_in": "r²SCAN+rVV10", "starting_structure": "a calculated one from the Open Quantum Materials Database"}, "values": {"filled_shells": {"Pd 4d": {"electrons_per_atom": 8.9, "centre_eV": -2.25, "lower_mark_eV": -4.8, "upper_mark_eV": -0.6}, "Se 4p": {"electrons_per_atom": 3.8, "centre_eV": null, "lower_mark_eV": null, "upper_mark_eV": -1.1}, "S 3p": {"electrons_per_atom": 4.1, "centre_eV": null, "lower_mark_eV": null, "upper_mark_eV": -0.6}, "Cl 3p": {"electrons_per_atom": 5.5, "centre_eV": -2.45, "lower_mark_eV": -4.7, "upper_mark_eV": -0.7}}, "shares_within_0.3_eV_of_the_valence_band_top_percent": {"S 3p": 67, "Se 4p": 13, "Cl 3p": 7, "Pd 4d": 7, "the rest": 6}, "shares_within_0.3_eV_of_the_conduction_band_bottom_percent": {"Pd 4d": 32, "Se 4p": 28, "Cl 3p": 20, "S 3p": 11, "the rest": 9}, "shares_of_the_highest_filled_state_percent": {"S 3p": 71, "Pd 4d": 9, "Se 4p": 9, "Cl 3p": 5, "the rest": 5}, "shares_of_the_lowest_empty_state_percent": {"Pd 4d": 30, "Se 4p": 29, "Cl 3p": 19, "S 3p": 13, "the rest": 10}}, "ground_state": {"method": "r²SCAN+rVV10", "program": "our DFT code", "energy_above_hull_meV_per_atom": 34, "magnetic_order": "none"}, "notes_on_the_results": {"notes": ["Part of Se 4p lies far down, among the s bands, which pull its lower mark down to −8.5 eV, and can pull its centre too, which comes out at −4.02 eV, so neither is given as a value.", "Part of S 3p lies far down, among the s bands, which pull its lower mark down to −8.6 eV, and can pull its centre too, which comes out at −3.39 eV, so neither is given as a value."]}, "run_times": {"this_property": ["Our DFT code, r²SCAN+rVV10 single point with density of states (9 atoms, 96 k-points, 936-point k-mesh for the density of states): 24 s on 16 vCPUs (Intel Xeon)."]}}